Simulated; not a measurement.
{"formula": "CoFeCl4", "space_group": "P-42c", "property": "refractive index and optical absorption", "method": {"name": "r²SCAN+U+rVV10 by independent particles, moved to HSE06's gap, without excitons, local fields, phonons or spin–orbit coupling", "program": "dft", "known_error": "We have no test on magnets, and in our tests on 54 other crystals with direct gaps over 1.2 eV, it missed the refractive index measured below the gap by 3% on average."}, "notes": ["In a magnet one shift for all transitions is crude, and those within an ion's own shell, which colour many such crystals, are missing.", "The onsets share the error of HSE06's gap. In our tests on 44 magnetic insulators of 3d metals, HSE06 missed the measured gap, mostly an edge of absorption, by 0.7 eV on average, and was usually too wide.", "The remaining notes are on the crystal's structure and ground state.", "In our tests on five chlorides and bromides, the gap in r²SCAN with a U was up to 1.5 eV too narrow.", "r²SCAN+U+rVV10 can choose the wrong magnetic order, or give one to a crystal that really has none."], "structure": {"cell": {"a": 5.231, "c": 10.779}, "sites": [["Co", "2e", 0, 0, 0], ["Fe", "2b", 0.5, 0, 0.25], ["Cl", "8n", 0.2533, 0.2505, 0.6217]], "relaxed_in": "r²SCAN+U+rVV10 (U = 2.3 eV on Co and 2.5 eV on Fe)", "starting_structure": "a calculated one from the Alexandria database"}, "values": {"refractive_index_at_long_wavelengths": 1.78, "electronic_permittivity": 3.18, "refractive_index_at_589_nm": 1.82, "refractive_index_at_589_nm_by_polarisation": {"across c": 1.82, "along c": 1.83}, "birefringence_at_long_wavelengths": 0.012, "birefringence_at_589_nm": 0.015, "abbe_number": 29, "onset_of_direct_absorption_at_1_per_μm_eV": 3.93, "onset_above_band_gap_eV": 0.54, "onset_of_direct_absorption_at_10_per_μm_eV": 4.9, "direct_absorption_at_589_nm_per_μm": 0, "efficiency_of_an_ideal_solar_cell_0.5_μm_thick_by_direct_absorption_percent": 0.1}, "ground_state": {"method": "r²SCAN+U+rVV10", "program": "dft", "energy_above_hull_meV_per_atom": 84, "magnetic_order": "ferrimagnetic"}, "notes_on_the_results": {"notes": ["Every transition is moved up by 0.76 eV, which makes the least direct gap 3.64 eV, as in HSE06. The band gap in HSE06 is 3.39 eV, and without a phonon or the flip of a spin nothing is absorbed between the two.", "The transition across r²SCAN+U+rVV10's least direct gap, at M, is forbidden or nearly so: its Kane energy 2|p|²/m is under 0.01 eV. No transition at that point up to 3.0 eV higher has a mean Kane energy of 1 eV.", "Some polarisation reaches 1 per μm at 3.92 eV, and at 4.23 eV all of them do, a spread of 0.31 eV. By axis, it is first reached at 3.92 eV across c and 4.23 eV along c. In between, the strongest absorption falls back to 1.2 per μm, at 4.10 eV.", "Up to 11 eV, the mean ε₂, smoothed by 0.1 eV, has peaks of 1.5 at 5.1 eV and 1.4 at 5.8 eV."]}, "run_times": {"this_property": ["HSE06 single point with band energies (12 atoms, 32 k-points, bands at 1 k-point, spin-polarised): 66 s on 16 vCPUs (Intel Xeon).", "r²SCAN+U+rVV10 single point with independent-particle optics (12 atoms, 128 k-points, 137 bands, k·p interpolation between the k-points, spin-polarised): 4.4 min on 4 vCPUs (Intel Xeon).", "r²SCAN+U+rVV10 single point with independent-particle optics (12 atoms, 128 k-points, 1 k-point for the optics, 45 empty bands, spin-polarised): 3.9 min on 4 vCPUs (Intel Xeon).", "Together these used 51 vCPU-minutes."]}}